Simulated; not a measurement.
{"formula": "ZnNiCoF6", "space_group": "P-31c", "property": "electronic permittivity and Born charges", "method": {"name": "HSE06 perturbation theory, with the ions held, on the structure from r²SCAN+U (U = 2.4 eV on Ni and 2.3 eV on Co), in its magnetic order", "program": "dft", "known_error": "In our tests of HSE06 on 15 magnetic insulators, beside four in which it gave no value or didn't finish, the electronic permittivity was typically 6% from the measured one, and no crystal's mean error was much over 10%, except in two compounds of Eu, whose values were 20 and 51% too high."}, "notes": ["The indices and the reflectance, at normal incidence, hold well below the gap and above the vibrations, and the polarisability is by Clausius and Mossotti's relation. A single permittivity is a mean over directions, and the single index and the reflectance follow from the mean electronic permittivity. The principal indices are listed lowest first, and the birefringence is their spread.", "Tensors have x along a and y in the plane of a and b, and a Born tensor is that of the atom at its site's listed position, with a row for each direction of the field.", "The structure's stability wasn't tested in HSE06.", "The remaining notes are on the crystal's structure and ground state.", "In our tests on five chlorides and bromides, the gap in r²SCAN with a U was up to 1.5 eV too narrow. We have tested no fluoride, whose gap may be several eV too narrow.", "r²SCAN+U can choose the wrong magnetic order, or give one to a crystal that really has none."], "values": {"electronic_permittivity": 2.43, "refractive_index": 1.56, "principal_refractive_indices": [1.535, 1.572, 1.572], "birefringence": 0.037, "reflectance_below_the_gap": 0.048, "electronic_polarisability_Å3_per_formula_unit": 7.77, "electronic_permittivity_tensor": [[2.47, 0, 0], [0, 2.47, 0], [0, 0, 2.36]], "born_charges_e": [{"site": "Zn", "mean": 2.28, "tensor": [[2.4, 0, 0], [0, 2.4, 0], [0, 0, 2.04]]}, {"site": "Ni", "mean": 2.26, "tensor": [[2.24, -0.02, 0], [0.02, 2.24, 0], [0, 0, 2.3]]}, {"site": "Co", "mean": 2.19, "tensor": [[2.29, 0, 0], [0, 2.29, 0], [0, 0, 2.01]]}, {"site": "F", "mean": -1.12, "tensor": [[-1.12, 0, 0.2], [0.01, -1.19, -0.38], [0.22, -0.41, -1.06]]}]}, "structure": {"cell": {"a": 5.154, "c": 8.751}, "sites": [["Zn", "2c", "1/3", "2/3", 0.25], ["Ni", "2b", 0, 0, 0], ["Co", "2d", "2/3", "1/3", 0.25], ["F", "12i", -0.0026, 0.3284, 0.6273]], "relaxed_in": "r²SCAN+U (U = 2.4 eV on Ni and 2.3 eV on Co)", "starting_structure": "a calculated one from the Alexandria database"}, "ground_state": {"method": "r²SCAN+U", "program": "dft", "energy_above_hull_meV_per_atom": 36, "magnetic_order": "ferrimagnetic"}, "run_times": {"this_property": ["HSE06 single point (18 atoms, 18 k-points, spin-polarised): 63 s on 16 vCPUs (AMD EPYC).", "HSE06 DFPT permittivity and Born charges with their ground state (18 atoms, 18 k-points, further k-points of its own for the field's response, spin-polarised): 3.9 min on 16 vCPUs (AMD EPYC).", "Together these used 79 vCPU-minutes."]}}